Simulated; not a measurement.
{"formula": "In3Te2Se", "space_group": "I4/mmm", "property": "relaxed structure and formation energy", "method": {"name": "r²SCAN+rVV10", "program": "dft", "known_error": "On compounds with a large volume per atom in our tests, it missed measured formation enthalpies by 0.06 eV per atom and volumes by 1.7% on average. Its competing phases and elements may have used any of our builds. Put on one zero, their energies agreed within 0.13 meV per atom in nine of ten, but about one magnetic run in fifty ended in another state."}, "notes": ["The values with spin–orbit coupling rest on a further run, with no atom moved. All the others leave it out.", "The hull is built from a list of measured and predicted phases of these elements, in the same method. Most of those were relaxed by a learned potential and then loosely by DFT, which in a few left the potential's cell as it was.", "The states at the Fermi level are averaged over about 0.1 eV.", "A label such as In1 counts that element's sites, in the structure's order.", "The formation energy is relative to fcc In, trigonal Te and trigonal Se.", "Our list of phases has no other structure of this formula, so none was compared."], "values": {"formation_energy_eV_per_atom": -0.434, "energy_above_hull_meV_per_atom": 76, "cohesive_energy_eV_per_atom": 3.04, "band_gap_eV": 0.0, "states_at_fermi_level_per_eV_per_atom": 0.47, "unenhanced_sommerfeld_coefficient_mJ_per_K2_per_mol_of_atoms": 1.1, "density_g_per_cm3": 6.68, "volume_Å3_per_atom": 28.1, "magnetic_order": "none", "formation_energy_with_spin_orbit_eV_per_atom": -0.429, "band_gap_with_spin_orbit_eV": 0.0, "states_at_fermi_level_with_spin_orbit_per_eV_per_atom": 0.47, "dimensions_of_bonding": 3, "is_polar": false, "nearest_neighbours_Å": {"In–Se": 2.88, "In–Te": 3.04}, "neighbours": {"In1": "4 Se at 3.03 Å and 2 Te at 3.06 Å [InSe₄Te₂ octahedron]", "In2": "1 Se at 2.88 Å and 5 Te (4 at 3.04 and 1 at 3.21 Å) [InSeTe₅ octahedron, angles 87 to 93°]", "Te": "6 In (4 at 3.04, 1 at 3.06 and 1 at 3.21 Å)", "Se": "6 In (2 at 2.88 and 4 at 3.03 Å)"}, "lowest_mixture_of_other_formulas": [{"formula": "InTe", "space_group": "R3m", "share_of_atoms": 0.667, "formation_energy_eV_per_atom": -0.439, "structure_is_by_analogy": true}, {"formula": "InSe", "space_group": "R3m", "share_of_atoms": 0.333, "formation_energy_eV_per_atom": -0.654, "structure_is_from": "the Materials Project"}], "energy_above_that_mixture_meV_per_atom": 76}, "structure": {"cell": {"a": 4.292, "c": 18.31}, "sites": [["In", "2a", 0, 0, 0], ["In", "4e", 0, 0, 0.3425], ["Te", "4e", 0, 0, 0.1672], ["Se", "2b", 0, 0, 0.5]], "relaxed_in": "r²SCAN+rVV10", "before_relaxation": {"source": "a calculated one from the Alexandria database", "space_group": "Cmcm", "cell": {"a": 18.325, "b": 6.429, "c": 6.05}, "sites": [["In", "4c", 0, 0.2168, 0.25], ["In", "8g", 0.159, 0.7421, 0.25], ["Te", "8g", 0.1668, 0.2484, 0.25], ["Se", "4c", 0, 0.758, 0.25]]}}, "notes_on_the_results": {"notes": ["DFT reaches this structure both by itself and after a learned potential has taken the relaxation's first steps. No distortion of lower symmetry was looked for, except any that an order of spins or orbitals brings, so the crystal may be unstable against one.", "The crystal's relaxation began in space group Cmcm with 12 atoms in the primitive cell, and ended within 0.03 Å of the higher symmetry of space group I4/mmm.", "Through its 2 Te and 4 Se, In1 shares edges with 12 In, and corners with 6 In (In–Se/Te–In 180°). Through its 5 Te and 1 Se, In2 shares edges with 12 In, and corners with 6 In (In–Se/Te–In 173 to 180°).", "No moments survive from a start with parallel spins."]}, "run_times": {"relaxation_and_ground_state": ["The learned potential PET-MAD, first guess at the structure, which DFT may not use (12 atoms): 13 s on 4 vCPUs (Intel Xeon).", "r²SCAN+rVV10 single point, 7 runs: from 7 s (6 atoms, 189 k-points, light settings) to 23 s (12 atoms, 24 k-points, spin-polarised) on 4 vCPUs, summing to 95 s.", "r²SCAN+rVV10 relaxation, 4 runs: from 22 s (12 atoms, 48 k-points, 7 steps) to 90 s (12 atoms, 120 k-points, 7 steps) on 4 vCPUs, summing to 3.0 min.", "r²SCAN+rVV10 relaxation (12 atoms, 270 k-points, 8 steps): 5 s on one H100 GPU.", "r²SCAN+rVV10 single point with band energies (6 atoms, 243 k-points, bands at 127 k-points): 16 s on 4 vCPUs (AMD EPYC 9R45).", "r²SCAN+rVV10 single point with density of states (6 atoms, 147 k-points, 1,176-point k-mesh for the density of states): 11 s on 4 vCPUs (Intel Xeon 6975P-C).", "r²SCAN+rVV10+SOC single point with density of states (6 atoms, 147 k-points, 1,176-point k-mesh for the density of states): 51 s on 4 vCPUs (Intel Xeon Platinum 8259CL).", "Together these used 24 vCPU-minutes and 5 s of an H100."]}}